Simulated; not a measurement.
{"what": "The least recoil energy that knocks H off a surface, as in sputtering and in the ion step of plasma atomic layer etching", "surface": "Si₀.₅Ge₀.₅(100), with OH on each dimer's Si and H on its Ge, on alternate sides of the row", "kick": "It's given to the H atom, along the outward normal.", "series": "Other records change the material, its ending, the modifier, its coverage, the kicked atoms or the angle.", "method": "Born–Oppenheimer molecular dynamics in plane-wave PAW DFT, with r²SCAN in VASP, a cutoff of 400 eV and no dipole correction. It has a shifted 2×2 mesh, Gaussian smearing of 0.08 eV, whose free energy it follows, and the PAW files Ge, H, O and Si.", "search": "The kicked atoms are given one common velocity, and the rest start still, at 0 K. Velocity Verlet moves them on VASP's forces, with no thermostat and a time step that keeps each move under about 0.1 Å. As bonds stretch, the electrons are solved again from spin-polarised starts, and a lower state is taken. A trial near the threshold then goes back to about where that state became the lower. The energy that it still gains is added to the outward motion of the kicked atoms and their ligands. A trial ends once the leading atom has turned back, or has come clear, with whatever it carries, by 2.5 Å more than the covalent radii's sum and at least 4 Å, or by 0.8 Å less once it's over the whole slab and pulled by under 0.2 eV/Å. One that does neither in 1.6 ps or 700 steps, or that nears the slab's next image, counts as not leaving. One that is clear counts as leaving if it has energy to spare. That is its kinetic energy along the normal, less the binding that remains and the numerical drift of the total energy, of which a hot molecule, or one with atoms that weren't kicked, is charged only its rise's share. The binding comes from the slab and the fragment calculated apart, each neutral and as it stands. Kicks are tried until one that takes it off and one that doesn't lie within 6%. That assumes that a stronger kick never does less, which can fail where the atom runs into others or can take them with it. Where that seemed likely, a weaker kick was tried too.", "limits": "This is one site and one direction, and counts only the first flight. What leaves is taken to be neutral, and the electrons stay in their lowest state that was found. Their total spin is free to change, which a real flight may be too quick for, and would then cost more. There are no vibrations, which would spread the threshold, and no spin–orbit coupling, which would lower it for a heavy open-shell atom. It isn't the ion energy at which sputtering begins, since an ion passes on only part of its energy, and that has to be turned outwards.", "check_against_measurements": "Three thresholds in r²SCAN were checked against electron-beam damage. A threshold's largest part is the energy to free an atom, which was checked by 24 elements' cohesive energies, without zero-point or spin–orbit terms. In r²SCAN those are a mean of 0.36 eV (6%) off, and the differences between elements 0.51 eV (25%), of which 94% have the right sign. The three thresholds meet the marks that were set beforehand, and those differences miss theirs, of 20%. Neither check has a surface of this sort, so it's unchecked.", "slab": "Ge₂₈H₂₄O₄Si₂₈, over 122 Å². The slab was cut from the bulk crystal, with 7 atomic layers and an H-capped back. The lowest 2 layers and their H are held. The best arrangements from annealing with the learned potential PET-MAD-S were at most 0.01 eV lower in DFT. The alloy is one random arrangement, with each layer half Ge and every dimer Si–Ge, whereas Ge gathers at a real face. Its lattice is r²SCAN+rVV10's, from our DFT code. Its free atoms were relaxed in r²SCAN in VASP, to a largest force of 0.02 eV/Å.", "threshold_in_r²SCAN": {"eV": 5.1, "between_eV": [4.966, 5.239], "found": "as the middle of those two kicks, to within 2.7%", "the_H_leaves_just_above_it_as": "H", "ratio_to_the_frozen_removal_energy": 1.15}, "the_kicked_atoms": {"about": "In r²SCAN, before the kick. Bonds are judged by distance, up to 1.25 times the covalent radii's sum, but none is counted between a compound's cations, and only one for an H on a non-metal. Bader's charges scatter by about 0.1 e between like atoms, and divide a bond between the host's own atoms unreliably.", "kicked_mass_Da": 1.0, "depth_of_the_H_under_the_highest_atom_Å": 0.0, "bonds_to_the_rest_Å": {"H–O": [0.96]}, "Bader_charges_e": {"the_kicked_H": 0.66, "mean_of_the_atoms_that_hold_it": {"O": -1.46}}, "the_slab's_gap_on_these_k_points_eV": 1.52}, "frozen_removal_energy": {"about": "The energy to take the kicked atoms far away with every atom frozen, theirs and the slab's, as single points on the r²SCAN structure. The slab and the free atoms are each neutral, and each the lowest that a few starting spins led to. The other methods start from r²SCAN's electronic states, and only rVV10 has long-range dispersion. Nothing relaxes, so it's more than a desorption energy.", "eV": {"r²SCAN": 4.43, "r²SCAN+rVV10": 4.46, "PBEsol": 4.32, "RPBE": 4.01, "HSE06": 4.68}, "the_methods": "agree that it costs energy", "spread_eV": 0.67, "spread_%_of_r²SCAN's": 15.2, "moments_in_r²SCAN_μB": {"free H": 1, "the slab that is left": 0.57}, "note": "A level of the slab's is partly filled, by the smearing or at only some k-points, so its moment isn't an isolated vacancy's."}, "trials_in_r²SCAN": [{"kick_eV": 4.966, "outcome": "the H turned back", "after_fs": 17, "steps_calculated": 33, "highest_rise_Å": 1.37, "gained_by_changes_of_spin_state_eV": 0.02, "drift_of_the_total_energy_%_of_the_kick": 0.5}, {"kick_eV": 5.239, "outcome": "H leaves", "after_fs": 23, "steps_calculated": 44, "highest_rise_Å": 2.38, "kinetic_energy_along_the_normal_eV": 0.18, "binding_that_remains_eV": 0.02, "spare_eV": 0.13, "gained_by_changes_of_spin_state_eV": 0.03, "drift_of_the_total_energy_%_of_the_kick": 0.5}, {"kick_eV": 6.508, "outcome": "H leaves", "after_fs": 13, "steps_calculated": 38, "highest_rise_Å": 2.69, "kinetic_energy_along_the_normal_eV": 1.66, "binding_that_remains_eV": 0.02, "spare_eV": 1.63, "gained_by_changes_of_spin_state_eV": 0.01, "drift_of_the_total_energy_%_of_the_kick": 0.2}], "the_slowest_flight_that_left": {"about": "In r²SCAN, after the kick of 5.239 eV. The rise, the kinetic energy and the pull are along the normal, for the centre of mass of the kicked atoms with any ligands that hung on them, less any that have broken away. Their moment is that within the PAW spheres, which hold only part of it.", "columns": ["fs", "rise_Å", "kinetic_energy_eV", "the_cell's_potential_energy_eV", "pull_back_eV_per_Å", "moment_μB"], "rows": [[1.81, 0.53, 3.36, 1.77, 5.37, 0.0], [4.31, 1.01, 1.06, 3.68, 2.99, 0.2], [9.4, 1.51, 0.27, 4.39, 0.51, 0.34], [17.12, 2.0, 0.19, 4.16, 0.05, 0.38]], "hardest_pull_eV_per_Å": 5.39, "at_a_rise_of_Å": 0.62, "as_H_comes_clear": {"angle_from_the_normal_deg": 59, "kinetic_energy_of_its_sideways_motion_eV": 0.48, "kinetic_energy_of_the_slab_eV": 0.22, "largest_move_of_an_atom_of_the_slab_Å": 0.2}}, "least_energy_of_a_particle_that_could_give_the_kick": {"about": "By the kinematics of one elastic head-on collision, from the r²SCAN threshold. They hold only for one direct hit from behind the atom, as by an electron that has crossed a thin foil, and aren't thresholds for a plasma's ions.", "an_ion_eV": {"He": 7.94, "Ne": 28.2, "Ar": 53.1, "Kr": 109.0, "Xe": 169.0}, "an_electron_keV": 2.34}, "tests_of_the_method": {"The frozen removal energy in r²SCAN on a Γ-centred 3×3 mesh": {"eV": 4.45, "difference_eV": 0.01, "difference_%": 0.3}}, "structure": {"about": "In Å, with atoms counted from 0.", "cell": [[11.067, 0.0, 0.0], [0.0, 11.067, 0.0], [0.0, 0.0, 25.2]], "symbols": ["Si", "Si", "Ge", "Si", "Ge", "Si", "Ge", "Ge", "Ge", "Si", "Ge", "Si", "Si", "Si", "Ge", "Ge", "Si", "Ge", "Ge", "Si", "Ge", "Si", "Si", "Ge", "Si", "Ge", "Si", "Ge", "Si", "Ge", "Ge", "Si", "Ge", "Si", "Si", "Ge", "Si", "Ge", "Ge", "Si", "Ge", "Si", "Si", "Ge", "Ge", "Ge", "Si", "Si", "Si", "Ge", "Si", "Ge", "Si", "Ge", "Si", "Ge", "H", "H", "H", "H", "H", "H", "H", "H", "H", "H", "H", "H", "H", "H", "H", "H", "O", "H", "H", "O", "H", "H", "O", "H", "H", "O", "H", "H"], "positions": [[8.3, 5.533, 2.959], [0.0, 8.3, 2.959], [8.3, 0.0, 2.959], [0.0, 2.767, 2.959], [2.767, 5.533, 2.959], [5.533, 8.3, 2.959], [2.767, 0.0, 2.959], [5.533, 2.767, 2.959], [9.683, 4.15, 4.343], [1.383, 6.917, 4.343], [9.683, 9.683, 4.343], [1.383, 1.383, 4.343], [4.15, 4.15, 4.343], [6.917, 6.917, 4.343], [4.15, 9.683, 4.343], [6.917, 1.383, 4.343], [0.049, 5.52, 5.708], [2.754, 8.275, 5.749], [0.003, 0.042, 5.769], [2.721, 2.81, 5.677], [5.539, 5.529, 5.73], [8.255, 8.302, 5.692], [5.547, 11.051, 5.719], [8.334, 2.739, 5.794], [1.363, 4.132, 7.137], [4.164, 6.915, 7.231], [1.402, 9.698, 7.075], [4.116, 1.39, 7.0], [6.94, 4.161, 7.08], [9.662, 6.905, 7.004], [6.904, 9.67, 7.176], [9.719, 1.398, 7.24], [2.726, 5.49, 8.628], [5.539, 8.304, 8.652], [2.773, 11.053, 8.378], [5.534, 2.78, 8.397], [8.284, 5.538, 8.385], [11.05, 8.329, 8.396], [8.341, 11.062, 8.649], [0.038, 2.768, 8.585], [4.215, 4.086, 9.984], [6.984, 6.841, 9.858], [4.087, 9.763, 9.856], [6.833, 1.431, 9.962], [9.641, 4.228, 9.886], [1.292, 6.982, 9.958], [9.768, 9.618, 9.945], [1.454, 1.293, 9.826], [6.045, 5.098, 11.154], [8.798, 7.778, 11.143], [5.005, 0.425, 11.144], [7.767, 3.331, 11.188], [10.534, 6.034, 11.178], [2.258, 8.891, 11.145], [0.489, 10.616, 11.096], [3.262, 2.164, 11.162], [7.483, 4.721, 2.046], [9.133, 6.326, 2.044], [0.831, 9.102, 2.049], [10.237, 7.505, 2.044], [7.467, 10.225, 2.018], [9.121, 0.841, 2.006], [10.257, 1.954, 2.036], [0.807, 3.582, 2.037], [3.584, 6.371, 2.0], [1.93, 4.685, 2.029], [6.342, 9.119, 2.042], [4.724, 7.488, 2.036], [1.928, 10.234, 2.017], [3.598, 0.842, 2.015], [6.372, 3.599, 2.017], [4.704, 1.916, 2.021], [5.567, 5.543, 12.68], [6.11, 6.191, 13.145], [8.359, 8.136, 12.584], [5.363, 10.929, 12.665], [5.916, 0.417, 13.228], [8.173, 2.979, 12.639], [10.866, 5.504, 12.715], [0.342, 6.066, 13.281], [2.658, 8.541, 12.598], [0.002, 11.069, 12.617], [0.577, 0.601, 13.109], [2.816, 2.489, 12.61]], "held_atoms": [0, 1, 2, 3, 4, 5, 6, 7, 8, 9, 10, 11, 12, 13, 14, 15, 56, 57, 58, 59, 60, 61, 62, 63, 64, 65, 66, 67, 68, 69, 70, 71], "kicked_atoms": [79], "direction_of_the_kick": [0, 0, 1], "moves_of_over_0.2_Å_by_the_end_of_the_trial_at_5.239_eV": {"Si 52": [0.04, -0.01, 0.2], "H 79": [-1.72, -1.15, 2.38]}}, "run_times": ["r²SCAN relaxation in VASP (84 atoms): 767 s on 32 vCPUs (Intel Xeon).", "single point in VASP (r²SCAN), 6 runs (83 to 84 atoms): 78 to 806 s each on 32 vCPUs (AMD EPYC, Intel Xeon).", "single points of a free atom or molecule in VASP, in several spin states (r²SCAN) (1 atoms): 19 s on 16 vCPUs (Intel Xeon).", "a leg of a r²SCAN trajectory in VASP, 7 runs (84 atoms): 249 to 4,727 s each on 32 vCPUs (AMD EPYC, Intel Xeon).", "single points in VASP (r²SCAN, r²SCAN+rVV10, PBEsol, RPBE), 2 runs (83 to 84 atoms): 208 to 868 s each on 32 vCPUs (AMD EPYC).", "single points of a free atom or molecule in VASP, in several spin states (r²SCAN, r²SCAN+rVV10, PBEsol, RPBE) (1 atoms): 44 s on 16 vCPUs (Intel Xeon).", "r²SCAN single point in VASP, with Bader's charges by critic2 (84 atoms): 205 s on 32 vCPUs (AMD EPYC).", "single points in VASP (r²SCAN, HSE06), 2 runs (83 to 84 atoms): 1,173 to 3,510 s each on 32 vCPUs (AMD EPYC).", "single points of a free atom or molecule in VASP, in several spin states (r²SCAN, HSE06) (1 atoms): 64 s on 16 vCPUs (AMD EPYC)."]}